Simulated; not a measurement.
{"formula": "Ba2PdScO6", "space_group": "Fm-3m", "property": "magnetic moments under pressure", "method": {"name": "r²SCAN, from cells of slightly less and more volume with the shape and atoms relaxed, at 0 K", "program": "dft", "known_error": "In our tests of r²SCAN on three strongly magnetic metals, the net moment's fall with pressure was within 12% of the measured one in two of them, but three times too small in YFe₂, and in 29 crystals whose d ln m/d ln V was 1 or more, another meta-GGA found no magnetic order in half, and typically differed by a factor of two in the rest."}, "notes": ["The remaining notes are on the crystal's structure and ground state.", "Without a U, r²SCAN can turn an insulating oxide or halide with moments into a metal.", "r²SCAN can give a metal moments that are too large, or that the real one lacks, and can choose the wrong order."], "caution": "The crystal's structure or ground state is in some doubt; see the notes after the results.", "structure": {"cell": {"a": 8.144}, "sites": [["Ba", "8c", 0.25, 0.25, 0.25], ["Pd", "4a", 0, 0, 0], ["Sc", "4b", 0.5, 0.5, 0.5], ["O", "24e", 0.2438, 0, 0]], "relaxed_in": "r²SCAN", "starting_structure": "a calculated one from the Alexandria database"}, "values": {"log_moment_slope_with_log_volume": 0.17, "hydrostatic_bulk_modulus_GPa": 150}, "ground_state": {"method": "r²SCAN", "program": "dft", "energy_above_hull_meV_per_atom": 8, "magnetic_order": "ferromagnetic"}, "notes_on_the_results": {"notes": ["With 2% less and more volume (steps of 0.02 in ln V), and the shape and atoms relaxed, in the same magnetic order, the pressure changes by +3.14 and −2.86 GPa, which is a bulk modulus of 150 GPa.", "The integral of the spin density's size, which is 0.11 μB per atom, changes by −0.32% when squeezed and by +0.37% when stretched, so d ln m/d ln V is 0.17. The net moment doesn't change.", "The remaining notes are on the crystal's structure and ground state.", "The Pd ions lie on a symmetry axis and, by a rough count from the net moment, may have their d level partly filled. Uniform strains that split it led to no clearly lower state, but no run started from a Jahn–Teller distortion that alternates from ion to ion. So r²SCAN could have missed a gap that needs such a distortion, or an order of the orbitals or charges."]}, "run_times": {"this_property": ["r²SCAN relaxation in a fixed cell, 3 runs (10 atoms, 9×9×9 k-mesh, spin-polarised): from 6 s (1 step) to 13 s (3 steps) on 16 vCPUs (AMD EPYC), summing to 29 s."]}}